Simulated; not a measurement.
{"material": "Hf0.5Zr0.5O2 with Ba on 3.12% of the cation sites and compensating vacancies on 1.56% of the O sites, as a (111) film at -3% biaxial strain", "wanted": "its permittivity, stiffness and piezoelectric constants", "series": ["Hf0.5Zr0.5O2 with 1 X on cation sites and 1 anion vacancy, in a cell of 32 formula units, as a (111) film at -3% strain: the element X changes", "Hf0.5Zr0.5O2 with 1 Ba on cation sites and 1 anion vacancy, in a cell of 32 formula units, as a (111) film: the strain changes", "Fluorite oxides with 1 Ba on cation sites and 1 anion vacancy, in a cell of 32 formula units, as a (111) film at -3% strain: the host changes"], "method": "Plane-wave PAW DFT in our DFT code, at 0 K, in a neutral periodic cell of 32 formula units, Zr16Hf15BaO63, with a smooth cutoff centred at 570 eV (510 in HSE06). Structures were searched with the learned potential PET-MAD, and relaxed on the forces of r²SCAN+rVV10. The cations are in one fixed quasi-random arrangement. Vacancies and guest anions are on the lowest sites that a search of each stress-free phase found. The search for the tetragonal phase leans against forms in which Hf and Zr lose their eighth bond, so such a form can lie lower. The film is a bulk cell with no surfaces, whose plane is held at this strain from the same composition's stress-free polar phase (positive is tensile). It can stretch and shear out of that plane. The other phases are clamped to that plane, each in the lowest of the orientations that fit it best. One that wasn't found may last in an orientation that fits less well. Values in r²SCAN, PBEsol and LDA are each relaxed again in that functional, on its own lattice. Gaps are between the last filled and the first empty level on four k-points that include Γ, after a search for lower electronic states, and HSE06's are on the r²SCAN+rVV10 structures. Optical permittivities and Born charges are by perturbation theory, on k-points that our DFT code refines. The ions' harmonic response, the stiffness and the Berry phases are by finite differences on the k-point (¼, ¼, ¼).", "definitions": "Permittivities are relative and at fixed strain, stiffnesses are at fixed field, and piezoelectric constants are the proper ones. All are those of one domain, with no part from moving walls, hopping defects or a change of phase. Axes 1, 2 and 3 are x, y and z, which lie along or near each cell's a, b and c. In the polar phase a is the long axis, and c points along the polarisation as counted from the fluorite structure. The tetragonal phase has a cell like the fluorite's, and its fourfold axis is that of its largest shift, which is usually a. d33f is along the normal of the film, with the plane across it clamped. A mean is a third of the trace. Stiffnesses are the slopes of the stress in the strained state, and C13 is that of σ3. The effective polar frequency is that at which one vibration with all the Born charges' strength would give the ions' part of the permittivity. The shifts are means along axis 3, for a field or a strain along it, and linearity is tested only there. Coordinations are Hoppe's effective ones.", "known_errors": ["Mean errors of r²SCAN+rVV10 against measurements at room temperature, with marks that were set beforehand: monoclinic and polar fluorites' static permittivity, 17% on 4 values (mark 25%); bulk yttria-stabilised zirconia's static permittivity, 21% on 4 values (mark 20%) and 44% on 1 change with doping, which misses; doped tetragonal and cubic films' static permittivity, 41% on 6 values (mark 25%), which misses; yttria-stabilised zirconia's optical permittivity, 9% on 1 value (mark 10%).", "For HfO2 and its alloys alone, the sizes were off by these amounts: static permittivity −31 to +145% (8 values).", "For ZrO2 and its alloys alone, the sizes were off by these amounts: static permittivity −11 to +27% (6 values); optical permittivity +9% (1 value).", "Laboratories differ by up to about half on these permittivities. Stiffnesses, piezoelectric constants, strained films and uncompensated vacancies weren't checked against measurements.", "Against denser k-meshes, in one or two doped cells, the semilocal permittivities, stiffnesses and e33 moved by 0.2% at most, and the shears' e by under 2%, but the one k-point splits tetragonal HfO2's two equal principal values by up to 6%.", "In 16 polar cells VASP, along our DFT code's patterns of shifts, differed on average by 2.9% in the ions' part of ε33, 3.7% in e33 and 0.6% in C33.", "In 3 doped hafnias, the standard deviation between two or three quasi-random arrangements was 0 to 2% in the monoclinic phase's mean static permittivity, 1 to 5% in the polar one's, 18 to 39% in the tetragonal one's and 7 to 43% in e33.", "In 5 doped zirconias, the standard deviation between two or three quasi-random arrangements was 0 to 1% in the monoclinic phase's mean static permittivity, 1 to 10% in the polar one's, 2 to 7% in the tetragonal one's and 3 to 32% in e33."], "doubts": ["Some of these results are doubtful; see the notes after them."], "phases": {"polar orthorhombic (Pca2₁)": {"mean_static_permittivity": {"r²SCAN+rVV10": 22.3, "r²SCAN": 23.0, "PBEsol": 23.6, "LDA": 22.4}, "static_permittivity_normal_to_the_film": {"r²SCAN+rVV10": 24.0, "r²SCAN": 25.0, "PBEsol": 25.5, "LDA": 23.8}, "static_permittivity_11_22_33": {"r²SCAN+rVV10": [19.1, 22.1, 25.7], "r²SCAN": [19.6, 23.0, 26.3], "PBEsol": [20.2, 23.9, 26.8], "LDA": [19.1, 22.4, 25.7]}, "mean_optical_permittivity": {"r²SCAN+rVV10": 4.91, "r²SCAN": 4.88, "PBEsol": 5.34, "LDA": 5.35}, "e33_C_per_m2": {"r²SCAN+rVV10": -2.62, "r²SCAN": -2.29, "PBEsol": -2.56, "LDA": -2.99}, "e31_C_per_m2": {"r²SCAN+rVV10": -1.23, "r²SCAN": -1.36, "PBEsol": -1.2, "LDA": -1.03}, "e32_C_per_m2": {"r²SCAN+rVV10": -2.25, "r²SCAN": -2.24, "PBEsol": -2.23, "LDA": -2.22}, "e15_C_per_m2": {"r²SCAN+rVV10": -0.13, "r²SCAN": -0.17, "PBEsol": -0.13, "LDA": -0.08}, "e24_C_per_m2": {"r²SCAN+rVV10": 0.7, "r²SCAN": 0.74, "PBEsol": 0.76, "LDA": 0.75}, "d33f_pm_per_V": {"r²SCAN+rVV10": -4.7, "r²SCAN": -5.43, "PBEsol": -5.06, "LDA": -4.5}, "C11_C22_C33_GPa": {"r²SCAN+rVV10": [432, 378, 351], "r²SCAN": [415, 378, 367], "PBEsol": [411, 362, 340], "LDA": [441, 379, 336]}, "C23_C13_C12_GPa": {"r²SCAN+rVV10": [122, 137, 178], "r²SCAN": [124, 132, 167], "PBEsol": [119, 135, 172], "LDA": [124, 149, 192]}, "C44_C55_C66_GPa": {"r²SCAN+rVV10": [93, 100, 130], "r²SCAN": [90, 92, 125], "PBEsol": [85, 91, 122], "LDA": [90, 101, 131]}, "gap_eV": {"r²SCAN+rVV10": 4.31, "r²SCAN": 4.34, "PBEsol": 3.77, "LDA": 3.75, "HSE06": 5.39}, "lattice_constants_A": {"r²SCAN+rVV10": [5.202, 4.991, 5.034], "r²SCAN": [5.216, 5.005, 5.054], "PBEsol": [5.193, 4.988, 5.03], "LDA": [5.15, 4.949, 4.983]}, "what_explains_them_in_r²SCAN+rVV10": {"angles_deg": [87.8, 88.0, 87.9], "volume_per_cation_site_A3": 32.61, "density_g_per_cm3": 8.407, "by_element": {"Ba": {"coordination": 6.9, "bond_A": 2.57, "bader_charge_e": 1.52, "mean_born_charge_e": 2.89, "shift_against_O_pm_per_MV_per_cm": 0.36, "shift_against_O_pm_per_percent_of_strain": -1.12}, "Hf": {"coordination": 6.6, "bond_A": 2.106, "bader_charge_e": 2.71, "mean_born_charge_e": 5.24, "shift_against_O_pm_per_MV_per_cm": 0.86, "shift_against_O_pm_per_percent_of_strain": -1.61}, "Zr": {"coordination": 6.6, "bond_A": 2.123, "bader_charge_e": 2.68, "mean_born_charge_e": 5.31, "shift_against_O_pm_per_MV_per_cm": 0.87, "shift_against_O_pm_per_percent_of_strain": -1.69}, "O": {"coordination": 3.3, "bond_A": 2.115, "bader_charge_e": -1.35, "mean_born_charge_e": -2.64}}, "mean_stress_in_the_plane_GPa": -13.0, "anions'_mean_polar_shift_A": 0.313, "vacancies'_and_guest_anions'_sites": [{"what": "anion vacancy", "bonded_sites": ["Ba", "Hf", "Zr"], "nearest_dopant_A": 2.1}], "effective_polar_frequency_per_cm": 317, "ions'_part_of_the_permittivity_33": {"linear": 20.9, "between fields of ±1 MV/cm": 20.9}, "with_the_ions_clamped": {"e33_C_per_m2": 0.59, "C33_GPa": 455}, "ions'_part_of_e33_C_per_m2": {"linear": -3.21, "between strains of ±0.5%": -3.2}}}, "tetragonal (P4₂/nmc)": {"orientation": "It has its fourfold axis at about 55° to the film's normal.", "mean_static_permittivity": {"r²SCAN+rVV10": 28.9, "r²SCAN": 31.4, "PBEsol": 29.9, "LDA": 27.3}, "static_permittivity_normal_to_the_film": {"r²SCAN+rVV10": 34.5, "r²SCAN": 39.7, "PBEsol": 35.5, "LDA": 30.6}, "static_permittivity's_principal_values": {"r²SCAN+rVV10": [17.4, 28.7, 40.7], "r²SCAN": [17.5, 29.4, 47.4], "PBEsol": [18.2, 29.6, 42.0], "LDA": [18.0, 28.1, 35.8]}, "mean_optical_permittivity": {"r²SCAN+rVV10": 4.74, "r²SCAN": 4.71, "PBEsol": 5.14, "LDA": 5.17}, "gap_eV": {"r²SCAN+rVV10": 4.47, "r²SCAN": 4.46, "PBEsol": 3.91, "LDA": 3.95, "HSE06": 5.62}, "lattice_constants_A": {"r²SCAN+rVV10": [5.152, 5.141, 5.253], "r²SCAN": [5.17, 5.159, 5.285], "PBEsol": [5.153, 5.142, 5.249], "LDA": [5.107, 5.095, 5.182]}, "share_of_Hf_and_Zr_with_eight_bonds_of_those_that_vacancies_allow": {"r²SCAN+rVV10": 0.07, "r²SCAN": 0.04, "PBEsol": 0.04, "LDA": 0.11}, "what_explains_them_in_r²SCAN+rVV10": {"angles_deg": [83.9, 86.2, 86.9], "volume_per_cation_site_A3": 34.47, "density_g_per_cm3": 7.951, "by_element": {"Ba": {"coordination": 7.7, "bond_A": 2.609, "bader_charge_e": 1.54, "mean_born_charge_e": 2.81, "shift_against_O_pm_per_MV_per_cm": 0.45}, "Hf": {"coordination": 6.3, "bond_A": 2.12, "bader_charge_e": 2.72, "mean_born_charge_e": 5.09, "shift_against_O_pm_per_MV_per_cm": 0.53}, "Zr": {"coordination": 6.2, "bond_A": 2.128, "bader_charge_e": 2.68, "mean_born_charge_e": 5.22, "shift_against_O_pm_per_MV_per_cm": 0.53}, "O": {"coordination": 3.2, "bond_A": 2.128, "bader_charge_e": -1.35, "mean_born_charge_e": -2.58}}, "mean_stress_in_the_plane_GPa": 0.0, "anions'_mean_tetragonal_shift_along_a_b_c_A": [0.03, 0.02, 0.32], "vacancies'_and_guest_anions'_sites": [{"what": "anion vacancy", "bonded_sites": ["Ba", "Hf", "Hf"], "nearest_dopant_A": 2.0}], "effective_polar_frequency_per_cm": 255, "ions'_part_of_the_permittivity_33": {"linear": 13.0, "between fields of ±1 MV/cm": 13.0}}}, "monoclinic (P2₁/c)": {"not_found": "It relaxed to a structure nearer to the tetragonal phase. It ended 0.36 Å rms from the pure tetragonal phase, with 3 atoms over 0.7 Å from its sites, and 41% of the way to the monoclinic phase."}}, "changes": {"from": "Hf0.5Zr0.5O2 with Ba on 3.12% of the cation sites and compensating vacancies on 1.56% of the O sites, as a (111) film at 0% biaxial strain", "the polar phase's static permittivity normal to the film": {"r²SCAN+rVV10": 0.7, "r²SCAN": 0.9, "PBEsol": 0.8, "LDA": 0.7, "methods_agree_on_the_sign": "yes"}, "the polar phase's e33, in C/m²": {"r²SCAN+rVV10": -1.07, "r²SCAN": -0.92, "PBEsol": -1.1, "LDA": -1.3, "methods_agree_on_the_sign": "yes"}, "the polar phase's d33 with its plane clamped, in pm/V": {"r²SCAN+rVV10": -2.04, "r²SCAN": -2.46, "PBEsol": -2.47, "LDA": -2.24, "methods_agree_on_the_sign": "yes"}, "the tetragonal phase's static permittivity normal to the film, with its fourfold axis at about 55° to the film's normal": {"r²SCAN+rVV10": 3.0, "r²SCAN": 9.1, "PBEsol": 2.2, "LDA": -0.3, "methods_agree_on_the_sign": "too close to tell", "note": "In at least one method the other case's tetragonal cell is far from its pure phase."}}, "r²SCAN+rVV10_structure_of_the_polar_phase": {"cell_A": [[10.4, 0.196, 0.188], [0.173, 9.978, 0.188], [0.173, 0.196, 10.064]], "fractional_positions": {"Ba": "0.0080 0.0406 0.0085", "Hf": "0.9801 0.9906 0.5026; 0.0135 0.7568 0.2521; 0.9829 0.4966 0.5006; 0.0146 0.2557 0.7362; 0.7322 0.7588 0.5013; 0.7267 0.2568 0.4973; 0.5176 0.7567 0.7525; 0.5157 0.7570 0.2522; 0.4893 0.4965 0.9971; 0.4844 0.4939 0.4973; 0.5182 0.2566 0.7475; 0.2634 0.9816 0.2531; 0.2319 0.7560 0.9998; 0.2286 0.7593 0.5022; 0.2543 0.2649 0.9887", "Zr": "0.0126 0.7591 0.7568; 0.9875 0.4823 0.9991; 0.0134 0.2620 0.2745; 0.7653 0.9854 0.7452; 0.7630 0.9837 0.2486; 0.7377 0.7612 0.0033; 0.7662 0.4859 0.7505; 0.7629 0.4886 0.2471; 0.7273 0.2558 0.9997; 0.4811 0.9892 0.9993; 0.4816 0.9886 0.5001; 0.5131 0.2556 0.2498; 0.2625 0.9829 0.7525; 0.2644 0.4911 0.7444; 0.2630 0.4923 0.2454; 0.2371 0.2582 0.4951", "O": "0.8661 0.8513 0.8729; 0.8776 0.8445 0.6229; 0.8712 0.8517 0.3798; 0.8719 0.8345 0.1328; 0.9348 0.5773 0.8152; 0.8134 0.5864 0.5675; 0.9324 0.5824 0.3155; 0.8141 0.5753 0.0609; 0.8756 0.3353 0.8747; 0.8784 0.3515 0.6211; 0.8642 0.3551 0.3798; 0.8878 0.3345 0.1257; 0.9384 0.0773 0.7572; 0.8030 0.0776 0.5449; 0.9394 0.0802 0.2973; 0.7861 0.0809 0.0659; 0.6156 0.8930 0.8756; 0.6284 0.8925 0.6251; 0.6161 0.8901 0.3748; 0.6256 0.8936 0.1272; 0.6845 0.6582 0.8168; 0.5625 0.6597 0.5658; 0.6843 0.6576 0.3199; 0.5655 0.6587 0.0699; 0.6183 0.3936 0.8711; 0.6300 0.3940 0.6225; 0.6146 0.3924 0.3722; 0.6309 0.3930 0.1237; 0.6849 0.1601 0.8114; 0.5580 0.1593 0.5651; 0.6827 0.1610 0.3146; 0.5459 0.1652 0.0584; 0.3717 0.8495 0.8781; 0.3783 0.8482 0.6270; 0.3684 0.8482 0.3783; 0.3823 0.8509 0.1262; 0.4334 0.5873 0.8138; 0.3149 0.5870 0.5640; 0.4318 0.5841 0.3111; 0.3162 0.5833 0.0630; 0.3772 0.3575 0.8684; 0.3829 0.3505 0.6199; 0.3675 0.3543 0.3699; 0.3830 0.3543 0.1187; 0.4257 0.0903 0.8166; 0.3083 0.0836 0.5671; 0.4313 0.0817 0.3124; 0.2888 0.0810 0.0639; 0.1255 0.8825 0.8716; 0.1266 0.8959 0.6251; 0.1160 0.8950 0.3779; 0.1414 0.8740 0.1370; 0.1816 0.6532 0.8228; 0.0642 0.6578 0.5714; 0.1835 0.6583 0.3262; 0.0696 0.6416 0.0777; 0.1248 0.3884 0.8727; 0.1318 0.3916 0.6220; 0.1187 0.4006 0.3736; 0.1304 0.3586 0.1212; 0.1749 0.1551 0.8261; 0.0565 0.1721 0.5376; 0.1869 0.1595 0.3100"}}, "notes_on_the_results": {"doubts": ["In every method the tetragonal cell has distorted with the cell's own period, and only 4 to 11% of the Hf and Zr that could have eight bonds keep them. That can halve its permittivity."]}, "run_times": ["one phase's search with PET-MAD, and its r²SCAN+rVV10 relaxations in our DFT code, 3 runs (95 atoms): 437 to 1,236 s each on 4 vCPUs (AMD EPYC).", "one phase's search with PET-MAD, and its r²SCAN+rVV10 relaxations in our DFT code, 3 runs (95 atoms): 582 to 2,456 s each on 8 vCPUs (AMD EPYC).", "one phase's r²SCAN+rVV10 relaxations in our DFT code as a clamped film, with starts and steps from PET-MAD, 3 runs (95 atoms): 322 to 995 s each on 8 vCPUs (Intel Xeon).", "r²SCAN+rVV10 relaxations and responses to fields and strains, for 2 phases, in our DFT code (95 atoms): 2,508 s on 16 vCPUs (AMD EPYC).", "the phases relaxed again in r²SCAN, in our DFT code, with steps from PET-MAD (95 atoms): 189 s on 8 vCPUs (AMD EPYC).", "r²SCAN relaxations and responses to fields and strains, for 2 phases, in our DFT code (95 atoms): 1,484 s on 16 vCPUs (AMD EPYC).", "the phases relaxed again in PBEsol, in our DFT code, with steps from PET-MAD (95 atoms): 293 s on 8 vCPUs (Intel Xeon).", "PBEsol relaxations and responses to fields and strains, for 2 phases, in our DFT code (95 atoms): 2,318 s on 16 vCPUs (Intel Xeon).", "the phases relaxed again in LDA, in our DFT code, with steps from PET-MAD (95 atoms): 93 s on 8 vCPUs (AMD EPYC).", "LDA relaxations and responses to fields and strains, for 2 phases, in our DFT code (95 atoms): 1,008 s on 16 vCPUs (AMD EPYC).", "HSE06 single points in our DFT code, with a search for lower electronic states (95 atoms): 22 s on one H100."]}